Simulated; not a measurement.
{"formula": "BaO", "space_group": "P6_3/mmc", "property": "refractive index and optical absorption", "method": {"name": "r²SCAN+rVV10 by independent particles, moved to HSE06's gap, without excitons, local fields, phonons or spin–orbit coupling", "program": "dft", "known_error": "In our tests on 54 crystals with direct gaps over 1.2 eV, it missed the refractive index measured below the gap by 3% on average, while Abbe numbers were about a quarter too high, and absorption near the edge was often only half the measured."}, "notes": ["The onsets share the error of HSE06's gap. In our tests on 150 semiconductors to which it gave 1 to 4 eV, HSE06 missed the measured gap by 0.3 eV on average, and was up to about 1 eV too narrow in ionic ones.", "The remaining notes are on the crystal's structure and ground state.", "The gap in r²SCAN+rVV10 is typically 20 to 30% too narrow, by our tests."], "values": {"refractive_index_at_long_wavelengths": 1.84, "electronic_permittivity": 3.39, "refractive_index_at_589_nm": 1.88, "refractive_index_at_589_nm_by_polarisation": {"across c": 1.91, "along c": 1.84}, "birefringence_at_long_wavelengths": 0.061, "birefringence_at_589_nm": 0.069, "abbe_number": 27, "onset_of_direct_absorption_at_1_per_μm_eV": 4.1, "onset_above_band_gap_eV": 0.61, "onset_of_direct_absorption_at_10_per_μm_eV": 5.14, "direct_absorption_at_589_nm_per_μm": 0, "efficiency_of_an_ideal_solar_cell_0.5_μm_thick_by_direct_absorption_percent": 0.0}, "measured": ["Measured on BaO (Fm-3m): electronic permittivity 4 (298 K).", "Measured on BaO (rock-salt, Fm-3m): electronic permittivity 3.8.", "Measured on BaO (Fm-3m): electronic permittivity 3.9 (square of refractive index).", "Measured on BaO (Fm-3m): refractive index 1.98 (at 589.3 nm, 293 K).", "Measured on BaO (rock-salt, Fm-3m): refractive index 1.98 (at 589 nm).", "Measured on BaO (Fm-3m): refractive index 1.98 (at 589 nm, made by fusion).", "Measured on BaO (Fm-3m): refractive index 1.9 (at 589 nm).", "Measured on BaO (halite type, Fm-3m): refractive index 1.958 (at 589 nm)."], "structure": {"cell": {"a": 4.519, "c": 5.552}, "sites": [["Ba", "2c", "1/3", "2/3", 0.25], ["O", "2d", "1/3", "2/3", 0.75]], "relaxed_in": "r²SCAN+rVV10", "starting_structure": "a calculated one from the Materials Project"}, "ground_state": {"method": "r²SCAN+rVV10", "program": "dft", "energy_above_hull_meV_per_atom": 69, "magnetic_order": "none"}, "notes_on_the_results": {"notes": ["Every transition is moved up by 1.11 eV, which makes the least direct gap 3.50 eV, as in HSE06. That is also its band gap, to within 0.02 eV.", "The transition across r²SCAN+rVV10's least direct gap, at Γ, is forbidden or nearly so: its Kane energy 2|p|²/m is under 0.01 eV. The first transition at that point whose mean Kane energy is 1 eV or more lies 1.54 eV higher.", "Direct absorption that is under 1 per μm, but can still matter in a thick piece, begins at the least direct gap of 3.50 eV.", "Some polarisation reaches 1 per μm at 4.06 eV, and at 4.32 eV all of them do, a spread of 0.26 eV. By axis, it is first reached at 4.32 eV across c and 4.06 eV along c.", "Up to 10 eV, the mean ε₂, smoothed, has peaks of 4.6 at 5.9 eV and 5.8 at 9.8 eV.", "The remaining notes are on the crystal's structure and ground state.", "The crystal's relaxation began in space group P6_3mc with 4 atoms in the primitive cell, and ended within 0.03 Å of the higher symmetry of space group P6_3/mmc.", "The crystal lies 69 meV per atom above another structure of this formula, a measured one (COD 9008599) in space group Fm-3m."]}, "run_times": {"this_property": ["HSE06 single point with band energies (4 atoms, 100 k-points, bands at 3 k-points): 6 s on 16 vCPUs (AMD EPYC).", "r²SCAN+rVV10 single point with independent-particle optics, 2 runs (4 atoms, 180 k-points): 5 s (1 k-point for the optics, 18 empty bands) and 48 s (29 empty bands) on 4 vCPUs (AMD EPYC).", "Together these used 5.1 vCPU-minutes."]}}